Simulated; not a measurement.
{"guest": "F", "face": "CoSi(100)", "about": "F on the face and between the atoms under it. That bears on whether it gathers at the face of a growing film of CoSi, or is buried in it. The face was cut from the crystal with a = 4.42 Å, with Co and Si outermost. In r²SCAN+rVV10 a thinner clean slab has a lower magnetic state, which isn't used.", "coverage": "1 F atom in the cell, or 1.3 on each nm²", "method": "Plane-wave PAW DFT in VASP 6.6.1, with its usual datasets at 450 eV. rev-vdW-DF2 made the structures, from the proposals of the learned potential PET-MAD. RPBE, BEEF-vdW and r²SCAN+rVV10 are single points on those, with all lengths scaled to each one's own lattice. The face is an ideal one, in a small cell with no other defect, and energies are electronic unless they say otherwise. The slab is Co40Si40, 9.7 Å thick with its lowest 24 atoms held, in a cell of 0.78 nm² by 23.3 Å. Its k-mesh is 3×3 for structures and 4×4 shifted for energies, which are extrapolated from a Gaussian smearing of 0.2 eV, and have a dipole correction. The slab's runs have no spin, and each state was tested for a magnet from one start in rev-vdW-DF2. Against rev-vdW-DF2's, lengths are +0.9% in RPBE, +0.3% in BEEF-vdW, -0.9% in r²SCAN+rVV10. A depth is measured from the surface that a ball of radius 4 Å traces as it rolls over the film's nuclei. An atom is on the face where that is negative, shallow down to 2.15 Å, and deep from there to 4.3 Å.", "search": "PET-MAD relaxed 224 starts of the atom, on the face and under it, and found 20 minima that leave the other atoms on their sites. DFT relaxed the lowest few of each zone, and also started in up to three shallow holes where PET-MAD has no minimum. A zone's state is the lowest that ended there. Any structure in which whole planes of the film had slid was set aside, even if lower, since these values are for the unfaulted film. PET-MAD then tried 33 bands between near minima, and 48 pushes of the atom. A top is the highest saddle that DFT converged on the lowest route that was found between two states, and was followed down on both sides. A route may begin at any site on the face whose depth is less than −0.8 Å, since moves along the face are taken to be easier. A lower state or route may exist, and a hop this near the face needn't have the bulk's barrier. Last, as a test, each buried state with a film atom over 0.6 Å off its clean site was shaken at random, by about 0.08 Å an atom, and relaxed again. One such shake can miss an unstable state.", "known_errors": ["Our check against measurements, mostly quoted ones, had only lone atoms in pure metals, with no halogen and only two on a lattice site. It added the interstitials' zero-point energies. For the deepest H's energy against the enthalpy of solution in the bulk, in 14 cases (H), rev-vdW-DF2 was off by a mean 0.11 eV (24% of their mean size), and by 21% in the changes between them, which met our mark. The first figure is 42% in RPBE, 52% in BEEF-vdW and 23% in r²SCAN+rVV10. For the face's state against the deepest, beside the enthalpy of segregation, in 15 cases (C, S, Si and H), rev-vdW-DF2 was off by a mean 0.29 eV (23% of their mean size), and by 56% in the changes between them, which missed our mark. The first figure is 25% in RPBE, 25% in BEEF-vdW and 30% in r²SCAN+rVV10. Those on a lattice site were off by 0.70 eV (50%) and 0.75 eV (79%), against measurements that we had marked beforehand as weak.", "For the barriers against measured ones, most of which are of diffusion in the bulk and were set beside the inner hop's, in 15 cases (C, H, N and O), rev-vdW-DF2 was off by a mean 0.24 eV (18% of their mean size), and by 34% in the changes between them, which missed our mark. The first figure is 17% in RPBE, 19% in BEEF-vdW and 19% in r²SCAN+rVV10.", "In random samples, the differences between a case's states and tops moved by a mean 0.01 eV (1% of their mean size) and at most 0.10 eV, in 174 cases, with two more k-points each way in rev-vdW-DF2. Lone atoms' formation energies then moved by a mean 0.01 eV (1% of their mean size) and at most 0.14 eV, in 171 cases. The Bader charges' grid wasn't tested.", "Our DFT code, a second code with its own datasets, differed on the energies between states and tops by a mean 0.02 eV (1% of their mean size) and at most 0.14 eV, in 122 cases, and in r²SCAN+rVV10 by a mean 0.02 eV (1% of their mean size) and at most 0.15 eV, in 122 cases. It didn't repeat the formation energies.", "On lattice sites, a larger slab moved those differences in rev-vdW-DF2 by a mean 0.11 eV (13% of their mean size) and at most 0.53 eV, in 18 cases, and the formation energies by a mean 0.09 eV (5% of their mean size) and at most 0.59 eV, in 20 cases.", "Between the atoms, a larger slab moved those differences in rev-vdW-DF2 by a mean 0.08 eV (4% of their mean size) and at most 0.37 eV, in 9 cases, and the formation energies by a mean 0.05 eV (4% of their mean size) and at most 0.20 eV, in 9 cases.", "With three times the starts, on the same potential, 1 of 119 states and 1 of 15 tops were new or over 0.05 eV lower."], "states": {"on the face": {"formation_energy_eV": {"from": "HF less ½ H2, in the gas", "rev-vdW-DF2": -1.17, "RPBE": -0.99, "BEEF-vdW": -1.17, "r²SCAN+rVV10": -1.3, "range": "0.31 eV, 27% of their mean size", "signs": "agree"}, "in_rev-vdW-DF2": {"depth_Å": -1.65, "height_over_the_clean_face's_outermost_atoms_Å": 1.75, "nearest_neighbours_Å": {"Si": [1.66]}, "bader_charge_e": -0.85, "largest_move_of_a_film_atom_Å": 0.15, "strain_energy_of_the_film_without_its_guests_on_the_structures_mesh_eV": 0.11, "wavenumbers_cm-1": "107 125 574", "it_and_its_neighbours_Å": "F 0.00 0.00 1.75; Si -0.31 0.25 0.14"}}, "shallow": {"formation_energy_eV": {"from": "HF less ½ H2, in the gas", "rev-vdW-DF2": 3.78, "RPBE": 4.29, "BEEF-vdW": 4.09, "r²SCAN+rVV10": 4.05, "range": "0.51 eV, 13% of their mean size", "signs": "agree"}, "energy_over_that_on_the_face_eV": {"rev-vdW-DF2": 4.94, "RPBE": 5.28, "BEEF-vdW": 5.26, "r²SCAN+rVV10": 5.35, "range": "0.41 eV, 8% of their mean size", "signs": "agree"}, "in_rev-vdW-DF2": {"depth_Å": 1.74, "height_over_the_clean_face's_outermost_atoms_Å": -2.0, "nearest_neighbours_Å": {"Si": [1.81], "Co": [1.96, 1.98]}, "bader_charge_e": -0.88, "largest_move_of_a_film_atom_Å": 0.95, "strain_energy_of_the_film_without_its_guests_on_the_structures_mesh_eV": 2.09, "wavenumbers_cm-1": "244 353 410", "it_and_its_neighbours_Å": "F 0.00 0.00 -2.00; Si 0.94 1.17 -3.01; Co -0.18 -1.54 -3.19; Co -1.68 1.04 -2.15"}}, "deep": {"formation_energy_eV": {"from": "HF less ½ H2, in the gas", "rev-vdW-DF2": 4.43, "RPBE": 4.93, "BEEF-vdW": 4.74, "r²SCAN+rVV10": 4.85, "range": "0.50 eV, 11% of their mean size", "signs": "agree"}, "energy_over_that_on_the_face_eV": {"rev-vdW-DF2": 5.6, "RPBE": 5.92, "BEEF-vdW": 5.91, "r²SCAN+rVV10": 6.15, "range": "0.55 eV, 9% of their mean size", "signs": "agree"}, "in_rev-vdW-DF2": {"depth_Å": 2.33, "height_over_the_clean_face's_outermost_atoms_Å": -2.69, "nearest_neighbours_Å": {"Si": [1.76], "Co": [1.93, 2.05]}, "bader_charge_e": -0.9, "largest_move_of_a_film_atom_Å": 0.9, "strain_energy_of_the_film_without_its_guests_on_the_structures_mesh_eV": 2.24, "wavenumbers_cm-1": "197 309 484", "it_and_its_neighbours_Å": "F 0.00 0.00 -2.69; Si 1.34 -0.35 -1.60; Co -1.86 -0.37 -3.06; Co 0.68 0.69 -4.50"}}}, "barriers": {"rates": "By transition-state theory for one atom, at kT/h over the highest in free energy of the top and the two states, with no tunnelling or count of equivalent paths. Only that atom vibrates, harmonically and as in rev-vdW-DF2, with modes under 50 cm⁻¹ raised to that. At a top it has the two modes across its own motion.", "°C": [200, 300, 400], "from the face to the shallow state": "Unknown, which doesn't show that it's high. A self-consistent calculation didn't converge.", "from the shallow state to the deep state": {"route": "PET-MAD's route has 2 saddles, of which DFT tried the highest 2.", "inward": {"no_single_barrier_or_rate": "In rev-vdW-DF2 on the structures' mesh, the route passes a minimum 2.75 eV under this state, at a depth of -1.6 Å, from which it has to climb 3.42 eV. That minimum would hold the atom, and the top's height wouldn't give the time that this way takes.", "top_over_this_state_eV": {"rev-vdW-DF2": 0.71, "RPBE": 0.66, "BEEF-vdW": 0.69, "r²SCAN+rVV10": 0.84, "range": "0.18 eV, 25% of their mean size"}}, "outward": {"no_single_barrier_or_rate": "Past its top, the route falls to a minimum 2.75 eV under the state that it leads to, at a depth of -1.6 Å, in rev-vdW-DF2 on the structures' mesh. That minimum would hold the atom, and the top's height wouldn't give the time that this way takes.", "top_over_this_state_eV": {"rev-vdW-DF2": 0.05, "RPBE": 0.02, "BEEF-vdW": 0.04, "r²SCAN+rVV10": 0.04, "range": "0.03 eV, of values near zero"}}, "top_in_rev-vdW-DF2": {"depth_Å": 2.03, "height_over_the_clean_face's_outermost_atoms_Å": -2.39, "nearest_neighbours_Å": {"Si": [1.73], "Co": [1.92]}, "bader_charge_e": -0.92, "largest_move_of_a_film_atom_Å": 0.96, "strain_energy_of_the_film_without_its_guests_on_the_structures_mesh_eV": 2.46, "wavenumbers_cm-1": "219 529", "it_and_its_neighbours_Å": "F 0.00 0.00 -2.39; Si 1.50 -0.24 -1.58; Co -1.74 -0.24 -3.17"}, "minima_on_its_two_sides_in_rev-vdW-DF2": {"outer": {"is": "with one of the film's atoms moved by over 1.5 Å", "depth_Å": -1.62, "eV_against_the_top_on_the_structures_mesh": -3.42}, "inner": {"is": "deep", "depth_Å": 2.32, "eV_against_the_top_on_the_structures_mesh": -0.05}}}}, "doubts": ["Some of these results are doubtful; see the notes after them."], "notes_on_the_results": {"doubts": ["The clean slab may be a magnet, as its test with spin gave no usable energy."]}, "run_times": ["rev-vdW-DF2 single points on a crystal at several volumes in VASP (8 atoms): 525 s on 16 vCPUs (AMD EPYC).", "RPBE single points on a crystal at several volumes in VASP (8 atoms): 93 s on 16 vCPUs (AMD EPYC).", "BEEF-vdW single points on a crystal at several volumes in VASP (8 atoms): 598 s on 16 vCPUs (AMD EPYC).", "r²SCAN+rVV10 single points on a crystal at several volumes in VASP (8 atoms): 354 s on 16 vCPUs (AMD EPYC).", "a search with the learned potential PET-MAD, 5 runs (80 to 81 atoms): 29 to 3,043 s each on 16 vCPUs (AMD EPYC, Intel Xeon).", "rev-vdW-DF2 relaxation of a slab in VASP, with the learned potential PET-MAD choosing the steps, 15 runs (80 to 81 atoms): 582 to 8,283 s each on 16 vCPUs (AMD EPYC, Intel Xeon).", "rev-vdW-DF2 single point on a slab in VASP, with Bader's charges by critic2, 5 runs (80 to 81 atoms): 793 to 1,173 s each on 16 vCPUs (AMD EPYC, Intel Xeon).", "RPBE, BEEF-vdW and r²SCAN+rVV10 single points on a slab in VASP, 5 runs (80 to 81 atoms): 2,099 to 5,047 s each on 16 vCPUs (AMD EPYC).", "rev-vdW-DF2 test for spin in VASP (80 atoms): 7,568 s on 16 vCPUs (AMD EPYC).", "rev-vdW-DF2 test for spin, force constants of a guest, and single point without it in VASP, 4 runs (81 atoms): 3,908 to 14,461 s each on 16 vCPUs (AMD EPYC, Intel Xeon).", "rev-vdW-DF2 search for a saddle in VASP, with the learned potential PET-MAD choosing the steps, 3 runs (81 atoms): 1,534 to 2,122 s each on 16 vCPUs (AMD EPYC, Intel Xeon).", "rev-vdW-DF2 relaxations from a saddle's two sides in VASP, with the learned potential PET-MAD choosing the steps, 2 runs (81 atoms): 5,088 to 10,003 s each on 16 vCPUs (AMD EPYC).", "rev-vdW-DF2 band between two minima in VASP, with the learned potential PET-MAD choosing the steps, 2 runs (81 atoms): 4,174 to 25,277 s each on 32 vCPUs (AMD EPYC, Intel Xeon).", "rev-vdW-DF2 relaxation of a molecule, and its single points in four functionals, in VASP, 2 runs (2 atoms): 132 to 278 s each on 16 vCPUs (AMD EPYC, Intel Xeon)."]}